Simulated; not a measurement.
{"formula": "Ag3InCl8", "space_group": "C2/m", "property": "one free layer's structure and bands, and the energy to peel it off the crystal", "method": {"name": "r²SCAN+rVV10", "program": "dft", "known_error": "Layers with moments or a Hubbard U are all but untested against measurement, and in our tests of r²SCAN+rVV10 on others its exfoliation energies lay within the wide scatter of measurements for three crystals and 35% under the one measurement for a fourth, and of gapless layers only graphene has been compared, whose work function it put 0.3 eV too low."}, "notes": ["The layer's values leave out spin–orbit coupling.", "The free layer keeps the order of spins that it has within the crystal, and no other was tried.", "Without a Hubbard U, r²SCAN can turn an insulating oxide or halide with moments into a metal, so the real layer may have a gap.", "The shortest contact between the crystal's layers is Cl–Cl.", "The layer was relaxed with about 14 Å of vacuum between its images, keeping its symmetry, and wasn't tested for distortions or unstable vibrations. Its cell is converged to about 0.3% by its stress, with any steps made between relaxations in fixed cells.", "The space group and the ground state are the bulk crystal's, as are the sizes of the errors in the later notes, though their warnings about the method hold for the layer too.", "The remaining notes are on the crystal's structure and ground state.", "Without a U, r²SCAN+rVV10 can turn an insulating oxide or halide with moments into a metal.", "r²SCAN+rVV10 can give a metal moments that are too large, or that the real one lacks, and can choose the wrong order."], "caution": "The crystal's structure or ground state is in some doubt; see the notes after the results.", "values": {"exfoliation_energy_meV_per_Å2": 13.4, "exfoliation_energy_meV_per_atom": 57, "layer_band_gap_eV": 0.0, "layer_states_at_fermi_level_per_eV_per_atom": 0.55, "layer_work_function_eV": 6.95, "layer_magnetic_order": "ferrimagnetic", "layer_net_moment_μB_per_formula_unit": 0.8, "layer_thickness_between_outermost_nuclei_Å": 2.98, "layer_strain_when_freed_percent": {"least": -0.7, "greatest": -0.3}, "layer_spacing_in_the_crystal_Å": 5.67, "shortest_contact_between_layers_Å": 3.49}, "structure": {"free_layer": {"layer_group_in_its_standard_setting": "c2/m11", "cell": {"a": 7.288, "b": 7.815, "gamma": 117.79}, "columns": ["element", "x", "y", "height_Å", "moment_within_its_sphere_μB"], "atoms": [["Ag", 0.0, 0.0, 0.0, 0.26], ["Ag", 0.0, 0.5, 0.0, -0.29], ["Ag", 0.5, 0.5, 0.0, -0.29], ["In", 0.5, 0.0, 0.0, 0.0], ["Cl", 0.3209, 0.1325, -1.492, 0.07], ["Cl", 0.8116, 0.1325, -1.492, 0.07], ["Cl", 0.815, 0.63, -1.401, -0.2], ["Cl", 0.3403, 0.6806, -1.377, -0.15], ["Cl", 0.6597, 0.3194, 1.377, -0.15], ["Cl", 0.185, 0.37, 1.401, -0.2], ["Cl", 0.1884, 0.8675, 1.492, 0.07], ["Cl", 0.6791, 0.8675, 1.492, 0.07]], "relaxed_in": "r²SCAN+rVV10"}, "bulk_crystal": {"cell": {"a": 12.713, "b": 7.337, "c": 6.979, "beta": 117.52}, "sites": [["Ag", "2a", 0, 0, 0], ["Ag", "4f", 0.25, 0.25, 0.5], ["In", "2b", 0, 0.5, 0], ["Cl", "4i", 0.2545, 0, 0.268], ["Cl", "4i", 0.2704, 0, 0.7826], ["Cl", "8j", 0.0096, 0.2534, 0.7593]], "relaxed_in": "r²SCAN+rVV10", "starting_structure": "a calculated one from the Alexandria database"}}, "ground_state": {"method": "r²SCAN+rVV10", "program": "dft", "energy_above_hull_meV_per_atom": 27, "magnetic_order": "ferrimagnetic", "kind_of_order_is_decided_in_this_method": false}, "notes_on_the_results": {"notes": ["The remaining notes are on the crystal's structure and ground state.", "The magnetic order is undecided, since the lowest states are too close to rank with confidence."]}, "run_times": {"this_property": ["r²SCAN+rVV10 single point, 11 runs (12 atoms, spin-polarised): from 20 s (64 k-points, cell with vacuum) to 3.8 min (768 k-points) on 16 vCPUs, summing to 15 min.", "r²SCAN+rVV10 relaxation in a fixed cell, 4 runs (12 atoms, 64 k-points, spin-polarised, cell with vacuum): from 19 s (4 steps) to 75 s (6 steps) on 16 vCPUs, summing to 2.4 min.", "r²SCAN+rVV10 single point with band energies, 2 runs (12 atoms, 64 k-points, spin-polarised, cell with vacuum): 24 s (bands at 26 k-points) and 33 s (bands at 73 k-points) on 16 vCPUs (AMD EPYC).", "Together these used 4.9 vCPU-hours."]}}